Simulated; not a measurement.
{"formula": "PbSO4", "space_group": "Pnma", "property": "an error bar on a formation energy", "method": {"name": "BEEF-vdW's ensemble, starting from the crystal as relaxed in r²SCAN", "program": "VASP 6.6.1", "settings": {"compare": "elements"}, "run_in": "BEEF-vdW", "as_run": ["Energies in BEEF-vdW, by VASP. Each spread is one standard deviation over its ensemble of functionals, with the structures and densities held.", "The crystal was relaxed again in BEEF-vdW, and its volume grew by 6.8%."], "by_quantity": ["formation energy: BEEF-vdW, with its ensemble's spread"], "in_general": "The crystal, its elements and competing phases are relaxed in BEEF-vdW, a trained functional with an ensemble of variants (Wellendorff et al., 2012). Of our 124 nonmagnetic compounds, 65% had a measured enthalpy within one spread. BEEF-vdW's formation enthalpies were 0.18 eV per atom too shallow for insulators, 0.12 for carbides, nitrides and borides, and about right for intermetallics. The spread misses errors that all variants share, as in NiO. VASP gives the energies, their parts, forces and stresses, and ASE makes the ensemble's members from the parts. Our own scripts step the structures to their minima, take differences between phases, and work out the members' spread and shares."}, "notes": ["Energies in BEEF-vdW, by VASP. Each spread is one standard deviation over its ensemble of functionals, with the structures and densities held.", "It wasn't set against any competing phase."], "values": {"formation_energy_in_BEEF-vdW_in_eV_per_atom": -1.44, "spread_of_the_formation_energy_over_BEEF-vdW's_ensemble_in_eV_per_atom": 0.141}, "structure": {"cell": {"a": 8.455, "b": 5.417, "c": 6.983}, "sites": [["Pb", "4c", 0.1914, 0.25, 0.1696], ["S", "4c", 0.065, 0.25, 0.6822], ["O", "4c", 0.1958, 0.25, 0.5408], ["O", "4c", 0.4087, 0.25, 0.9082], ["O", "8d", 0.0815, 0.0264, 0.8059]], "relaxed_in": "r²SCAN", "starting_structure": "a measured one from the Crystallography Open Database"}, "notes_on_the_results": {"notes": ["The crystal was relaxed again in BEEF-vdW, and its volume grew by 6.8%.", "Formation energy: −1.440 eV per atom, with a spread of 0.141, from fcc Pb (space group Fm-3m), orthorhombic S₈ (space group Fddd) and O₂ molecules."], "on_the_method": {"uncertainty_of_the_calculation": {"formation energy": "0.14 eV per atom"}}}, "run_times": {"this_calculation": ["VASP, BEEF-vdW single point (24 atoms, 16 k-points, light settings): 44 s on 32 vCPUs (Intel Xeon).", "The learned potential PET-OMat, finite-difference Hessian to precondition DFT's relaxation, 2 runs (24 atoms): 8 to 10 s each on 4 vCPUs (Intel Xeon).", "VASP, BEEF-vdW relaxation, 2 runs (24 atoms): 4.5 min (72 k-points, 3 steps) and 7.2 min (16 k-points, 6 steps) on 32 vCPUs.", "VASP, BEEF-vdW single point with its error ensemble, 2 runs: 2.8 min (32 atoms, 32 k-points) and 3.2 min (24 atoms, 72 k-points) on 32 vCPUs (AMD EPYC).", "VASP, BEEF-vdW single point with its error ensemble, 2 runs: 15 s (1 atom, 15×15×15 k-mesh) and 4.4 min (2 atoms, 1 k-point, spin-polarised) on 16 vCPUs (AMD EPYC).", "Together these used 11 vCPU-hours."]}}